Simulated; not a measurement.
{"formula": "PmHoO2Te", "space_group": "P2_1/m", "property": "relaxed structure and formation energy", "method": {"name": "r²SCAN", "program": "our DFT code", "known_error": "On compounds of trivalent lanthanides with 4f in the core in our tests, it missed measured volumes by 1.5% and five formation enthalpies by 0.1 eV per atom on average. Its competing phases and elements may have used any of our builds. Put on one zero, their energies agreed within 0.13 meV per atom in nine of ten, but about one magnetic run in fifty ended in another state."}, "notes": ["A learned potential took the relaxation's first steps, and DFT finished it. No distortion of lower symmetry was looked for, except any that an order of spins or orbitals brings, so the crystal may be unstable against one.", "The values with spin–orbit coupling rest on a further run, with no atom moved. All the others leave it out. In our tests on six compounds, our DFT code and VASP differed by 0.01 eV per atom on average in the coupling's effect on the formation energy.", "The hull is built from a list of measured and predicted phases of these elements, in the same method. Most of those were relaxed by a learned potential and then loosely by DFT, which in a few left the potential's cell as it was.", "The density takes Pm's mass number as 145.", "A label such as O1 counts that element's sites, in the structure's order.", "Our list of phases has no other structure of this formula, so none was compared.", "Pm and Ho are calculated as trivalent, with their 4f electrons held in the core, so those moments and levels are left out. Their PAW files are pslibrary's, regenerated with an added f projector that was set by agreement with VASP.", "Holding 4f in the core leaves false steps in formation energy from one lanthanide to the next. In our tests against measurement, and relative to La₂O₃, the sesquioxides in plain r²SCAN are bound too weakly by 0.4 eV for each Pr, 0.25 for Nd and 0.1 for Sm, and too strongly by up to 0.1 for Tb to Er and 0.2 for Tm. Gd's and Lu's, with 4f in the valence, are 0.15 and 0.2 too weak on that scale. The steps are smaller in alloys. The energy above the hull mostly cancels these steps. A frozen 4f shell overstates the lanthanides' contraction. In our r²SCAN tests against measured cells, insulators' volumes were typically 2% too large with Pr or Nd and 1 to 2% too small with Dy to Tm, against 0.5% too large with Y, La or Lu.", "Promethium has no stable isotope, so this crystal is radioactive.", "The gap in r²SCAN is usually too narrow, but the 4f levels that are left out, above all Pr's and Tb's, can really lie inside a wide gap, and make the real one narrower still.", "Its values with spin–orbit coupling are our DFT code's without it, plus the changes that VASP finds in r²SCAN, since our DFT code can't add it with our PAW files that hold 4f electrons in the core."], "values": {"formation_energy_eV_per_atom": -3.252, "energy_above_hull_meV_per_atom": 1, "band_gap_eV": 2.08, "gap_is_direct": false, "least_direct_gap_eV": 2.76, "density_g_per_cm3": 7.4, "volume_Å3_per_atom": 21.06, "magnetic_order_without_4f_moments": "none", "formation_energy_with_spin_orbit_eV_per_atom": -3.239, "band_gap_with_spin_orbit_eV": 2.0, "least_direct_gap_with_spin_orbit_eV": 2.67, "dimensions_of_bonding": 3, "is_polar": false, "nearest_neighbours_Å": {"Ho–O": 2.19, "Pm–O": 2.31, "Ho–Te": 3.17}, "neighbours": {"Pm": "4 O (2 at 2.31, 1 at 2.36 and 1 at 2.38 Å) and 3 Te (1 at 3.22 and 2 at 3.38 Å) [1 more Te at 4.12 Å]", "Ho": "4 O (1 at 2.19, 1 at 2.21 and 2 at 2.27 Å) and 3 Te (1 at 3.17 and 2 at 3.39 Å)", "O1": "1 Ho at 2.19 Å and 3 Pm (2 at 2.31 and 1 at 2.36 Å)", "O2": "3 Ho (1 at 2.21 and 2 at 2.27 Å) and 1 Pm at 2.38 Å", "Te": "3 Ho (1 at 3.17 and 2 at 3.39 Å) and 3 Pm (1 at 3.22 and 2 at 3.38 Å)"}, "shortest_distances_of_other_pairs_Å": {"Ho–Ho": 3.52, "Pm–Ho": 3.58, "Pm–Pm": 3.63}, "lowest_mixture_of_other_formulas": [{"formula": "Ho2O2Te", "space_group": "I4/mmm", "share_of_atoms": 0.5, "formation_energy_eV_per_atom": -3.304, "structure_is_from": "the Materials Project"}, {"formula": "Pm2O2Te", "space_group": "I4/mmm", "share_of_atoms": 0.5, "formation_energy_eV_per_atom": -3.202, "structure_is_by_analogy": true}], "energy_above_that_mixture_meV_per_atom": 1}, "structure": {"cell": {"a": 6.861, "b": 4.104, "c": 7.825, "beta": 107.09}, "sites": [["Pm", "2e", 0.1768, 0.25, 0.4241], ["Ho", "2e", 0.1564, 0.25, 0.9129], ["O", "2e", 0.9839, 0.25, 0.6282], ["O", "2e", 0.9896, 0.25, 0.1151], ["Te", "2e", 0.5485, 0.25, 0.251]], "relaxed_in": "r²SCAN", "before_relaxation": {"source": "a calculated one from the Alexandria database", "space_group": "P2_1/m", "cell": {"a": 6.891, "b": 4.123, "c": 7.86, "beta": 107.03}, "sites": [["Pm", "2e", 0.1766, 0.25, 0.4243], ["Ho", "2e", 0.1569, 0.25, 0.9125], ["O", "2e", 0.983, 0.25, 0.6272], ["O", "2e", 0.9908, 0.25, 0.1162], ["Te", "2e", 0.5487, 0.25, 0.251]]}}, "notes_on_the_results": {"notes": ["Through its 4 O and 3 Te, Pm shares a face with 1 Ho, edges with 6 Pm and 3 Ho, and corners with 6 Ho. Through its 4 O and 3 Te, Ho shares a face with 1 Pm, edges with 3 Pm and 6 Ho, and corners with 6 Pm.", "The formation energy is relative to double hcp Pm, hcp Ho (taken without spin, though weak 5d moments would lower that metal by about 20 meV per atom in r²SCAN with 4f frozen), O₂ molecules and trigonal Te.", "No moments survive from a start with parallel spins.", "The band gap is indirect, from a point near k = (0.25, 0, −0.19) to a point near k = (0.5, 0.43, −0.5). The least direct gap lies at the zone-boundary point k = (0.5, 0, 0). Here k is in the reciprocal axes of the conventional cell.", "In VASP's r²SCAN, the gap with spin–orbit coupling is 1.99 eV, against 2.08 eV without it."]}, "run_times": {"relaxation_and_ground_state": ["The learned potential PET-OMat, first guess at the structure, which DFT may not use (10 atoms): 10 s on 4 vCPUs (AMD EPYC).", "Our DFT code, r²SCAN single point, 2 runs (10 atoms): 17 s (50 k-points, spin-polarised) and 25 s (180 k-points) on 4 vCPUs (Intel Xeon).", "Our DFT code, r²SCAN relaxation (10 atoms, 50 k-points, 5 steps): 15 s on 4 vCPUs (Intel Xeon).", "Our DFT code, r²SCAN single point with band energies (10 atoms, 50 k-points, bands at 113 k-points): 19 s on 16 vCPUs (Intel Xeon).", "Our DFT code, r²SCAN single point with band energies, 3 runs (10 atoms, 50 k-points): from 12 s (bands at 11 k-points) to 17 s (bands at 41 k-points) on 4 vCPUs (Intel Xeon), summing to 45 s."]}}